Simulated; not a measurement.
{"formula": "La2TiIr3Si4", "space_group": "P-4m2", "property": "relaxed structure and formation energy", "method": {"name": "r²SCAN", "program": "dft", "known_error": "On alloys and other crystals with few anions or none in our tests, it missed measured formation enthalpies by 0.05 eV per atom and volumes by 1.5% on average. Its competing phases and elements may have used any of our builds. Put on one zero, their energies agreed within 0.13 meV per atom in nine of ten, but about one magnetic run in fifty ended in another state."}, "notes": ["A learned potential took the relaxation's first steps, and DFT finished it. No distortion of lower symmetry was looked for, except any that an order of spins or orbitals brings, so the crystal may be unstable against one.", "The values with spin–orbit coupling rest on a further run, with no atom moved. All the others leave it out.", "The hull is built from a list of measured and predicted phases of these elements, in the same method. Most of those were relaxed by a learned potential and then loosely by DFT, which in a few left the potential's cell as it was.", "In our tests the cohesive energies of 22 transition metals missed by 0.4 eV per atom on average, and a compound carries its elements' errors in proportion.", "The states at the Fermi level are averaged over about 0.1 eV.", "A label such as Ir1 counts that element's sites, in the structure's order.", "Our list of phases has no other structure of this formula, so none was compared."], "structure": {"cell": {"a": 4.186, "c": 10.385}, "sites": [["La", "2g", 0, 0.5, 0.2578], ["Ti", "1a", 0, 0, 0], ["Ir", "1b", 0.5, 0.5, 0], ["Ir", "2g", 0, 0.5, 0.619], ["Si", "1c", 0.5, 0.5, 0.5], ["Si", "1d", 0, 0, 0.5], ["Si", "2g", 0, 0.5, 0.859]], "relaxed_in": "r²SCAN", "before_relaxation": {"source": "a calculated one from the Alexandria database", "space_group": "P-4m2", "cell": {"a": 4.2, "c": 10.397}, "sites": [["La", "2g", 0, 0.5, 0.2582], ["Ti", "1a", 0, 0, 0], ["Ir", "1b", 0.5, 0.5, 0], ["Ir", "2g", 0, 0.5, 0.6195], ["Si", "1c", 0.5, 0.5, 0.5], ["Si", "1d", 0, 0, 0.5], ["Si", "2g", 0, 0.5, 0.8589]]}}, "values": {"formation_energy_eV_per_atom": -0.989, "energy_above_hull_meV_per_atom": 76, "cohesive_energy_eV_per_atom": 6.25, "band_gap_eV": 0.0, "states_at_fermi_level_per_eV_per_atom": 0.68, "unenhanced_sommerfeld_coefficient_mJ_per_K2_per_mol_of_atoms": 1.61, "density_g_per_cm3": 9.26, "volume_Å3_per_atom": 18.19, "magnetic_order": "none", "formation_energy_with_spin_orbit_eV_per_atom": -0.987, "band_gap_with_spin_orbit_eV": 0.0, "states_at_fermi_level_with_spin_orbit_per_eV_per_atom": 0.65, "dimensions_of_bonding": 3, "is_polar": false, "nearest_neighbours_Å": {"Ir–Si": 2.43, "Ti–Si": 2.55, "La–Si": 3.2}, "neighbours": {"La": "8 Si (4 at 3.20 and 4 at 3.27 Å), 6 Ir (4 at 3.22 and 2 at 3.40 Å) and 2 Ti at 3.40 Å", "Ti": "4 Si at 2.55 Å, 4 Ir at 2.96 Å and 4 La at 3.40 Å", "Ir1": "4 Si at 2.55 Å, 4 Ti at 2.96 Å and 4 La at 3.40 Å", "Ir2": "5 Si (4 at 2.43 and 1 at 2.49 Å) and 4 La at 3.22 Å", "Si1 and Si2": "4 Ir at 2.43 Å, 4 Si at 2.96 Å and 4 La at 3.27 Å", "Si3": "3 Ir (1 at 2.49 and 2 at 2.55 Å), 2 Ti at 2.55 Å and 4 La at 3.20 Å"}, "shortest_distances_of_other_pairs_Å": {"Ir–Ir": 3.86}, "lowest_mixture_of_other_formulas": [{"formula": "La2IrSi3", "space_group": "P6/mmm", "share_of_atoms": 0.3, "formation_energy_eV_per_atom": -0.992, "structure_is_by_analogy": true}, {"formula": "TiIrSi", "space_group": "Pnma", "share_of_atoms": 0.3, "formation_energy_eV_per_atom": -1.068, "structure_is_from": "the Materials Project"}, {"formula": "LaIr2Si2", "space_group": "I4/mmm", "share_of_atoms": 0.25, "formation_energy_eV_per_atom": -1.125, "structure_is_from": "the Materials Project"}, {"formula": "LaIrSi", "space_group": "P2_13", "share_of_atoms": 0.15, "formation_energy_eV_per_atom": -1.099, "structure_is_from": "the Materials Project"}], "energy_above_that_mixture_meV_per_atom": 76}, "notes_on_the_results": {"notes": ["The formation energy is relative to double hcp La, ω-Ti (lower in r²SCAN than its usual form), fcc Ir and diamond Si.", "No lower state came from starting with parallel or opposed spins."]}, "run_times": {"relaxation_and_ground_state": ["The learned potential PET-MAD, first guess at the structure, which DFT may not use (10 atoms): 10 s on 4 vCPUs (AMD EPYC).", "r²SCAN single point, 8 runs (10 atoms): from 17 s (200 k-points, light settings) to 44 s (196 k-points, spin-polarised, light settings) on 4 vCPUs (Intel Xeon), summing to 4.0 min.", "r²SCAN single point, 3 runs (20 atoms, spin-polarised, light settings): from 11 s (100 k-points) to 66 s (128 k-points) on 16 vCPUs, summing to 88 s.", "r²SCAN relaxation (10 atoms, 200 k-points, 5 steps): 41 s on 4 vCPUs (Intel Xeon).", "r²SCAN single point with band energies (10 atoms, 256 k-points, bands at 126 k-points): 9 s on 16 vCPUs (AMD EPYC).", "r²SCAN single point with density of states (10 atoms, 147 k-points, 1,176-point k-mesh for the density of states): 28 s on 4 vCPUs (Intel Xeon).", "r²SCAN+SOC single point with density of states (10 atoms, 147 k-points, 1,176-point k-mesh for the density of states): 58 s on 16 vCPUs (Intel Xeon).", "Together these used 63 vCPU-minutes."]}}